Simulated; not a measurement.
{"formula": "Y2Rh2Sb", "space_group": "Immm", "property": "plasma frequency and Fermi velocity", "method": {"name": "r²SCAN", "program": "The DFT code and BoltzTraP2 26.3.1", "known_error": "In our tests on 28 metals, its plasma frequencies missed the measured ones by 13% in the median and were mostly too high, most of all in the magnets Fe and FeSn, at 1.7 and 2.6 times the measured."}, "notes": ["BoltzTraP2 interpolated the bands from 911 irreducible k-points. The sums over the Fermi surface are at 300 K, without spin–orbit coupling. The plasma frequency is Drude's, unscreened. All electrons are taken to have one mean free path λ, which isn't calculated. Correlations that make electrons heavier are left out."], "values": {"plasma_frequency_eV": 3.6, "rms_fermi_velocity_1e5_m_per_s": 5.2, "resistivity_times_mean_free_path_1e-16_ohm_m2": 20.8, "lowest_plasma_frequency_eV": 2.42, "highest_plasma_frequency_eV": 5.14, "resistivity_times_mean_free_path_along_best_axis_1e-16_ohm_m2": 11.2, "resistivity_times_mean_free_path_along_worst_axis_1e-16_ohm_m2": 42.1}, "structure": {"cell": {"a": 4.402, "b": 5.793, "c": 8.275}, "sites": [["Y", "4i", 0, 0, 0.2966], ["Rh", "4g", 0, 0.271, 0], ["Sb", "2b", 0, 0.5, 0.5]], "relaxed_in": "r²SCAN", "starting_structure": "a calculated one from the Alexandria database"}, "ground_state": {"method": "r²SCAN", "program": "dft", "energy_above_hull_meV_per_atom": 39, "magnetic_order": "none"}, "notes_on_the_results": {"notes": ["The plasma frequency is 5.14 eV along a, 2.57 along c and 2.42 along b, with a root mean square of 3.60. On their own k-mesh, these sums have 0.39 states per eV and atom at the Fermi level.", "The resistivity times λ is 11.2 × 10⁻¹⁶ Ω m² along a, 31.9 along c and 42.1 along b, with a harmonic mean of 20.8."]}, "run_times": {"this_property": ["r²SCAN single point with band energies, 4 runs (5 atoms, 576 k-points): from 14 s (bands at 136 k-points) to 25 s (bands at 320 k-points) on 4 vCPUs, summing to 76 s.", "r²SCAN single point with band energies (5 atoms, 576 k-points, bands at 911 k-points): 9 s on 16 vCPUs (AMD EPYC).", "BoltzTraP2, band interpolation and Boltzmann transport, 3 runs (5 atoms, 3 bands): from 3 s (320 irreducible k-points) to 7 s (911 irreducible k-points) on 4 vCPUs (AMD EPYC), summing to 15 s.", "Together these used 8.5 vCPU-minutes."]}}